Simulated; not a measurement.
{"formula": "SrAl(PO4)2", "space_group": "P-3m1", "property": "magnetic moments under pressure", "method": {"name": "r²SCAN, from cells of slightly less and more volume with the shape and atoms relaxed, at 0 K", "program": "dft", "known_error": "In our tests of r²SCAN on three strongly magnetic metals, the net moment's fall with pressure was within 12% of the measured one in two of them, but three times too small in YFe₂, and in 29 crystals whose d ln m/d ln V was 1 or more, another meta-GGA found no magnetic order in half, and typically differed by a factor of two in the rest."}, "notes": ["The remaining notes are on the crystal's structure and ground state.", "r²SCAN can give a metal moments that are too large, or that the real one lacks, and can choose the wrong order."], "caution": "Some of these results are doubtful; see the notes after them.", "structure": {"cell": {"a": 5.052, "c": 6.795}, "sites": [["Sr", "1a", 0, 0, 0], ["Al", "1b", 0, 0, 0.5], ["P", "2d", "1/3", "2/3", 0.2614], ["O", "2d", "1/3", "2/3", 0.0359], ["O", "6i", 0.1677, 0.8323, 0.3314]], "relaxed_in": "r²SCAN", "starting_structure": "a calculated one from the Alexandria database"}, "values": {"log_moment_slope_with_log_volume": 0.32, "hydrostatic_bulk_modulus_GPa": 84.4}, "ground_state": {"method": "r²SCAN", "program": "dft", "energy_above_hull_meV_per_atom": 95, "magnetic_order": "ferromagnetic", "kind_of_order_is_decided_in_this_method": false}, "notes_on_the_results": {"notes": ["With 2% less and more volume (steps of 0.02 in ln V), and the shape and atoms relaxed, in the same magnetic order, the pressure changes by +1.79 and −1.58 GPa, which is a bulk modulus of 84.4 GPa. Each 1% of volume changes a by 0.18% and c by 0.65%.", "The integral of the spin density's size, which is 0.10 μB per atom, changes by −0.71% when squeezed and by +0.56% when stretched, so d ln m/d ln V is 0.32. The net moment changes by −0.005 and +0.003 μB per formula unit.", "In this method a strain lowers the structure's energy, so it is mechanically unstable, and these results are for it with its symmetry kept.", "The remaining notes are on the crystal's structure and ground state.", "The magnetic order is undecided, since a rougher run with opposed spins, which are slight within the atomic spheres, ended near or below parallel spins and wasn't followed up.", "The ground state's Fermi level lies about 0.3 eV below a gap of about 6.4 eV, with 1 hole between them for every 12 atoms. The crystal's carriers and moments are those of holes in its anions' p bands. A functional without exact exchange spreads such holes too far, and so can a hybrid on the same symmetric structure. A real crystal would probably trap them, on single anions or in bonds between two, and not be a magnetic metal."]}, "run_times": {"this_property": ["r²SCAN relaxation in a fixed cell, 5 runs (12 atoms, 800 k-points, spin-polarised): from 21 s (1 step) to 49 s (5 steps) on 16 vCPUs (Intel Xeon), summing to 2.7 min."]}}